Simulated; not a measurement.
{"formula": "Pt2Cu3Zn8", "space_group": "C2/m", "property": "plasma frequency and Fermi velocity", "method": {"name": "r²SCAN", "program": "The DFT code and BoltzTraP2 26.3.1", "known_error": "In our tests on 28 metals, its plasma frequencies missed the measured ones by 13% in the median and were mostly too high, most of all in the magnets Fe and FeSn, at 1.7 and 2.6 times the measured."}, "notes": ["BoltzTraP2 interpolated the bands from 7196 irreducible k-points. The sums over the Fermi surface are at 300 K, without spin–orbit coupling. The plasma frequency is Drude's, unscreened. All electrons are taken to have one mean free path λ, which isn't calculated. Correlations that make electrons heavier are left out."], "structure": {"cell": {"a": 11.008, "b": 7.072, "c": 4.982, "beta": 98.66}, "sites": [["Pt", "4i", 0.207, 0, 0.8117], ["Cu", "2a", 0, 0, 0], ["Cu", "4h", 0, 0.1696, 0.5], ["Zn", "4i", 0.1944, 0, 0.3159], ["Zn", "4i", 0.4094, 0, 0.6158], ["Zn", "8j", 0.113, 0.3141, 0.9223]], "relaxed_in": "r²SCAN", "starting_structure": "a calculated one from the Alexandria database"}, "values": {"plasma_frequency_eV": 5.07, "rms_fermi_velocity_1e5_m_per_s": 7.01, "resistivity_times_mean_free_path_1e-16_ohm_m2": 14.3, "lowest_plasma_frequency_eV": 4.81, "highest_plasma_frequency_eV": 5.23, "resistivity_times_mean_free_path_along_best_axis_1e-16_ohm_m2": 13.5, "resistivity_times_mean_free_path_along_worst_axis_1e-16_ohm_m2": 15.3}, "ground_state": {"method": "r²SCAN", "program": "dft", "energy_above_hull_meV_per_atom": 109, "magnetic_order": "none"}, "notes_on_the_results": {"notes": ["The plasma frequency is 5.23 eV at 19° from the normal to the ab plane, 5.16 along b and 4.81 at 19° from a, with a root mean square of 5.07. On their own k-mesh, these sums have 0.30 states per eV and atom at the Fermi level.", "The resistivity times λ is 13.5 × 10⁻¹⁶ Ω m² at 7° from the normal to the ab plane, 14.4 along b and 15.3 at 7° from a, with a harmonic mean of 14.3."]}, "run_times": {"this_property": ["r²SCAN single point with band energies, 16 runs (13 atoms, 252 k-points): from 18 s (bands at 116 k-points) to 72 s (bands at 1,161 k-points) on 16 vCPUs (Intel Xeon), summing to 13 min.", "BoltzTraP2, band interpolation and Boltzmann transport, 4 runs (13 atoms, 6 bands): from 5 s (116 irreducible k-points) to 26 s (2,322 irreducible k-points) on 4 vCPUs (AMD EPYC), summing to 44 s.", "BoltzTraP2, band interpolation and Boltzmann transport (13 atoms, 6 bands, 7,196 irreducible k-points): 2.1 min on 32 vCPUs (AMD EPYC).", "Together these used 4.7 vCPU-hours."]}}